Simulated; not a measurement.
{"formula": "U2SbN2", "space_group": "I4/mmm", "property": "relaxed structure and formation energy", "method": {"name": "r²SCAN", "program": "dft", "known_error": "On compounds of Pa to Cm in our tests, with or without rVV10, it missed over 50 measured formation enthalpies by 0.07 to 0.08 eV per atom and 147 volumes by 2.2% on average."}, "notes": ["A learned potential took the relaxation's first steps, and DFT finished it. No distortion of lower symmetry was looked for, except any that an order of spins or orbitals brings, so the crystal may be unstable against one.", "The values with spin–orbit coupling rest on a further run, with no atom moved and the spins started along c. All the others leave it out. With Pa to Cm we haven't tested the coupling's effect on the formation energy against measurement, and it can differ much between functionals and between programs.", "The hull is built from a list of measured and predicted phases of these elements, in the same method. Most of those were relaxed by a learned potential and then loosely by DFT, which in a few left the potential's cell as it was.", "In our tests the cohesive energies of Th to Cm missed by up to 1 eV per atom.", "The states at the Fermi level are averaged over about 0.1 eV.", "The formation energy is relative to α-U, rhombohedral Sb and N₂ molecules.", "A partly filled 5f shell has several states in r²SCAN, and a calculation can end in one that is up to 0.1 eV per atom above the lowest, with another gap and another ranking of the magnetic orders. In our tests, r²SCAN's volumes for metals with moments on uranium ran from 4% too small to 7% too large. In our tests against measurement, r²SCAN bound U₂N₃ too strongly, by 0.12 to 0.15 eV per atom, though it had UN's formation energy right.", "The moments on uranium are the spins alone, without the orbital moment, which opposes the spin and is usually as large or larger. The real moments on uranium, and their order, may be quite different, and in many such metals they vanish.", "Uranium has no stable isotope, so this crystal is radioactive.", "DFT can miss strong correlation in the 5f bands of uranium, so the real states at the Fermi level may be quite different.", "r²SCAN can give a metal moments that are too large, or that the real one lacks, and can choose the wrong order."], "caution": "Some of these results are doubtful; see the notes after them.", "values": {"formation_energy_eV_per_atom": -1.488, "energy_above_hull_meV_per_atom": 0, "cohesive_energy_eV_per_atom": 6.1, "band_gap_eV": 0.0, "states_at_fermi_level_per_eV_per_atom": 0.47, "unenhanced_sommerfeld_coefficient_mJ_per_K2_per_mol_of_atoms": 1.1, "density_g_per_cm3": 11.04, "volume_Å3_per_atom": 18.82, "magnetic_order": "ferromagnetic", "kind_of_order_is_decided_in_this_method": true, "net_moment_μB_per_formula_unit": 3.0, "formation_energy_with_spin_orbit_eV_per_atom": -1.544, "band_gap_with_spin_orbit_eV": 0.0, "states_at_fermi_level_with_spin_orbit_per_eV_per_atom": 0.67, "dimensions_of_bonding": 3, "is_polar": false, "nearest_neighbours_Å": {"U–N": 2.26, "U–Sb": 3.38}, "neighbours": {"U": "4 N at 2.26 Å, 4 Sb at 3.38 Å and 4 U at 3.57 Å", "Sb": "8 U at 3.38 Å", "N": "4 U at 2.26 Å"}, "shortest_distances_of_other_pairs_Å": {"Sb–Sb": 3.9}, "lowest_mixture_of_other_formulas": [{"formula": "U2N3", "space_group": "Ia-3", "share_of_atoms": 0.667, "formation_energy_eV_per_atom": -1.669, "structure_is_from": "the Materials Project"}, {"formula": "U4Sb5", "space_group": "P6_3/mcm", "share_of_atoms": 0.2, "formation_energy_eV_per_atom": -0.675, "structure_is_by_analogy": true}, {"formula": "USb2", "space_group": "P4/nmm", "share_of_atoms": 0.133, "formation_energy_eV_per_atom": -0.552, "structure_is_from": "the Materials Project"}], "energy_above_that_mixture_meV_per_atom": -167}, "measured": ["Measured at an unlisted temperature: a = 3.892 Å and c = 12.319 Å (Journal of Magnetism and Magnetic Materials 8, 210, 1978; COD 1539546). The relaxed volume is 0.8% larger. In the measured cell, the relaxed fractional coordinates put every atom within 0.03 Å of its measured place.", "Measured: density 11.116 g/cm³ ((Na0.25Bi0.75)2O2Cl type, X-ray density).", "Measured: volume 18.70 Å³/atom (diffraction).", "Measured: volume 18.67 Å³/atom (diffraction)."], "structure": {"cell": {"a": 3.897, "c": 12.39}, "sites": [["U", "4e", 0, 0, 0.3419], ["Sb", "2a", 0, 0, 0], ["N", "4d", 0, 0.5, 0.25]], "relaxed_in": "r²SCAN", "before_relaxation": {"source": "a measured one from the Crystallography Open Database", "space_group": "I4/mmm", "cell": {"a": 3.892, "c": 12.319}, "sites": [["U", "4e", 0, 0, 0.344], ["Sb", "2a", 0, 0, 0], ["N", "4d", 0, 0.5, 0.25]]}}, "notes_on_the_results": {"notes": ["Through its 4 N, U shares edges with 4 U, and corners with 4 U (U–N–U 119°). That count leaves out Sb.", "Learned potentials relaxed some other structures of this formula and put them higher, and DFT didn't calculate them. The nearest is in space group P-3m1, and is estimated to lie about 80 meV per atom higher.", "The relaxed crystal is itself among the listed phases, one from the Materials Project, and the Materials Project or the COD lists a sample in its space group.", "A distortion to a lower symmetry strains the crystal by up to 0.8%, which is averaged out in the structure that is given.", "Spin–orbit coupling's change in the states at the Fermi level is so large that it may come from a sharp peak in the density of states, and is then unreliable."]}, "run_times": {"relaxation_and_ground_state": ["r²SCAN single point, 22 runs: from 10 s (5 atoms, 512 k-points, light settings) to 79 s (10 atoms, 256 k-points, spin-polarised, light settings) on 4 vCPUs (AMD EPYC), summing to 15 min.", "r²SCAN single point, 5 runs (spin-polarised): from 17 s (10 atoms, 288 k-points, light settings) to 85 s (20 atoms, 288 k-points) on 16 vCPUs (AMD EPYC), summing to 3.5 min.", "r²SCAN relaxation (5 atoms, 400 k-points, spin-polarised, 7 steps): 82 s on 4 vCPUs (AMD EPYC).", "r²SCAN relaxation, 7 runs (spin-polarised): from 35 s (10 atoms, 196 k-points, 6 steps) to 2.0 min (20 atoms, 120 k-points, 5 steps) on 16 vCPUs (AMD EPYC), summing to 7.6 min.", "r²SCAN single point with band energies (5 atoms, 972 k-points, bands at 381 k-points, spin-polarised): 29 s on 16 vCPUs (AMD EPYC).", "r²SCAN single point with band energies (5 atoms, 972 k-points, bands at 8 k-points, spin-polarised): 54 s on 4 vCPUs (AMD EPYC).", "r²SCAN single point with density of states (5 atoms, 243 k-points, 1,944-point k-mesh for the density of states, spin-polarised): 15 s on 16 vCPUs (AMD EPYC).", "r²SCAN+SOC single point with density of states (5 atoms, 243 k-points, 1,944-point k-mesh for the density of states): 58 s on 16 vCPUs (AMD EPYC).", "Together these used 4.6 vCPU-hours."]}}